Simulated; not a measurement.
{"formula": "TaNbMo", "space_group": "Fmm2", "property": "plasma frequency and Fermi velocity", "method": {"name": "r²SCAN", "program": "The DFT code and BoltzTraP2 26.3.1", "known_error": "In our tests on 28 metals, its plasma frequencies missed the measured ones by 13% in the median and were mostly too high, most of all in the magnets Fe and FeSn, at 1.7 and 2.6 times the measured."}, "notes": ["BoltzTraP2 interpolated the bands from 660 irreducible k-points. The sums over the Fermi surface are at 300 K, without spin–orbit coupling. The plasma frequency is Drude's, unscreened. All electrons are taken to have one mean free path λ, which isn't calculated. Correlations that make electrons heavier are left out."], "caution": "The crystal's structure or ground state is in some doubt; see the notes after the results.", "values": {"plasma_frequency_eV": 7.55, "rms_fermi_velocity_1e5_m_per_s": 6.63, "resistivity_times_mean_free_path_1e-16_ohm_m2": 6.17, "lowest_plasma_frequency_eV": 7.04, "highest_plasma_frequency_eV": 8.35, "resistivity_times_mean_free_path_along_best_axis_1e-16_ohm_m2": 5.03, "resistivity_times_mean_free_path_along_worst_axis_1e-16_ohm_m2": 7.25}, "structure": {"cell": {"a": 3.225, "b": 4.731, "c": 13.488}, "sites": [["Ta", "4a", 0, 0, 0], ["Nb", "4a", 0, 0, 0.3239], ["Mo", "4a", 0, 0, 0.6616]], "relaxed_in": "r²SCAN", "starting_structure": "a calculated one from the Materials Project"}, "ground_state": {"method": "r²SCAN", "program": "dft", "energy_above_hull_meV_per_atom": 67, "magnetic_order": "none"}, "notes_on_the_results": {"notes": ["The plasma frequency is 8.35 eV along a, 7.18 along b and 7.04 along c, with a root mean square of 7.55. On their own k-mesh, these sums have 0.85 states per eV and atom at the Fermi level.", "The resistivity times λ is 5.03 × 10⁻¹⁶ Ω m² along a, 6.69 along b and 7.25 along c, with a harmonic mean of 6.17.", "The remaining notes are on the crystal's structure and ground state.", "Another structure of this formula, one from Alexandria in space group I4mm, lies 61 meV per atom below the crystal."]}, "run_times": {"this_property": ["r²SCAN single point with band energies, 3 runs (3 atoms, 792 k-points): from 13 s (bands at 264 k-points) to 21 s (bands at 660 k-points) on 4 vCPUs (AMD EPYC), summing to 51 s.", "BoltzTraP2, band interpolation and Boltzmann transport, 2 runs (3 atoms, 6 bands): 20 s (264 irreducible k-points) and 22 s (660 irreducible k-points) on 4 vCPUs (AMD EPYC).", "Together these used 6.2 vCPU-minutes."]}}